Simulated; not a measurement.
{"formula": "RuS2", "space_group": "Pa-3", "property": "relaxed structure and ground state", "method": {"name": "r²SCAN-L", "program": "VASP 6.6.1", "in_general": "The crystal is relaxed with density functional theory in VASP, a plane-wave PAW code, using r²SCAN-L, a meta-GGA functional that takes the density's Laplacian in place of the orbitals' kinetic energy, with spin. DFT starts from a learned potential's guess (PET-MAD or PET-OMat) where that lies near the starting structure, and from the starting structure too where the guess goes far. A few collinear magnetic orders are tried wherever a moment survives, and the relaxation keeps the starting symmetry unless such an order lowers it. All this is at 0 K, for perfectly ordered crystals, without zero-point energy, spin–orbit coupling, a Hubbard U or long-range dispersion forces. VASP gives the energies, forces and stresses, and our own optimiser moves the atoms and the cell, with the stress corrected for the finite cutoff. With moments it converges badly in VASP at these settings. In our tests on 16 small magnets a tenth of its runs failed, and only four crystals had a result after four or more hours on 16 CPUs. Four elements that it doesn't take here converged in it to energies that seem too low by over 0.1 eV per atom, and a compound could do the same.", "caveats": ["In our tests this functional took one or more elements, which it isn't run on, to energies that seem too low by over 0.1 eV per atom. A compound could do the same."]}, "values": {"volume_Å3_per_atom": 15.13, "density_g_per_cm3": 6.04, "formation_energy_eV_per_atom": -0.651, "band_gap_eV": 0.67, "least_direct_gap_eV": 0.92, "magnetic_order": "none"}, "structure": {"cell": {"a": 5.662}, "sites": [["Ru", "4a", 0, 0, 0], ["S", "8c", 0.387, 0.387, 0.387]], "relaxed_in": "r²SCAN-L", "starting_structure": "a measured one from the Crystallography Open Database", "before_relaxation": {"space_group": "Pa-3", "cell": {"a": 5.611}, "sites": [["Ru", "4a", 0, 0, 0], ["S", "8c", 0.3883, 0.3883, 0.3883]]}}, "measured": ["Measured at an unlisted temperature: a = 5.611 Å (Lutz et al., Acta Crystallographica C, 1990; COD 9016356). The relaxed volume is 2.8% larger. In the measured cell, the relaxed fractional coordinates put every atom within 0.02 Å of its measured place."], "notes_on_the_results": {"notes": ["Relaxed RuS₂: space group Pa-3, 12 atoms in the primitive cell, 15.13 Å³ per atom, 6.04 g/cm³", "Neighbours: Ru has 6 S at 2.37 Å [RuS₆ octahedron, angles 86 to 94°]. S has 1 S at 2.22 Å and 3 Ru at 2.37 Å.", "Formation energy: −0.651 eV per atom, from hcp Ru (space group P6_3/mmc) and orthorhombic S₈ (space group Fddd).", "Magnetism: no moments survive from a start with parallel spins.", "Band gap (r²SCAN-L): 0.67 eV, indirect, from a point near k = (0.45, 0, 0) to Γ. The least direct gap is 0.92 eV, at Γ. Here k is in the reciprocal axes of the conventional cell."]}, "run_times": {"this_calculation": ["VASP, r²SCAN-L single point, 3 runs (12 atoms): from 1.9 min (32 k-points, spin-polarised, light settings) to 2.2 min (128 k-points) on 4 vCPUs, summing to 6.3 min.", "The learned potential PET-OMat, finite-difference Hessian to precondition DFT's relaxation (12 atoms): 9 s on 4 vCPUs (AMD EPYC).", "VASP, r²SCAN-L relaxation (12 atoms, 54 k-points, 3 steps): 4.5 min on 4 vCPUs (Intel Xeon).", "VASP, r²SCAN-L single point with band energies (12 atoms, 108 k-points, bands at 94 k-points): 2.8 min on 16 vCPUs (AMD EPYC).", "Together these used 88 vCPU-minutes."]}}